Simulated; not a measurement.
{"formula": "InAsS3", "space_group": "Cmc2_1", "property": "dielectric response", "method": {"name": "r²SCAN perturbation theory for the field, and r²SCAN+rVV10 finite displacements for the vibrations, at 0 K", "program": "dft", "known_error": "In our tests against measurements, in r²SCAN, electronic permittivities of main-group and closed-shell compounds were typically 4% too high (65 crystals), and static ones over 40 were from 6 to 130% too high, the largest worst (8, mostly measured at room temperature)."}, "notes": ["In our tests on crystals that have gaps under 1.5 eV and no Pb or Bi, the electronic permittivity was up to 40% off.", "The indices and the reflectance, at normal incidence, hold well below the gap and above the vibrations, and the polarisability is by Clausius and Mossotti's relation. A single permittivity is a mean over directions, and the single index and the reflectance follow from the mean electronic permittivity. The principal indices are listed lowest first, and the birefringence is their spread.", "Tensors have x along a and y in the plane of a and b, and a Born tensor is that of the atom at its site's listed position, with a row for each direction of the field. An element's sites are numbered in the structure's order.", "The listed frequencies are harmonic, at Γ and transverse, with each degenerate set given once. Stability away from Γ wasn't calculated.", "The remaining notes are on the crystal's structure and ground state.", "The gap in r²SCAN+rVV10 is typically 20 to 30% too narrow, by our tests."], "caution": "Some of these results are doubtful; see the notes after them.", "values": {"static_permittivity": 40.5, "electronic_permittivity": 9.15, "ionic_permittivity": 31.4, "refractive_index": 3.02, "principal_refractive_indices": [2.559, 3.03, 3.423], "birefringence": 0.864, "reflectance_below_the_gap": 0.253, "electronic_polarisability_Å3_per_formula_unit": 19.0, "static_permittivity_tensor": [[89.5, 0, 0], [0, 8.03, 0], [0, 0, 24.1]], "electronic_permittivity_tensor": [[11.7, 0, 0], [0, 6.55, 0], [0, 0, 9.18]], "born_charges_e": [{"site": "In", "mean": 3.42, "tensor": [[3.93, 0, 0], [0, 1.87, 0.3], [0, 0.05, 4.44]]}, {"site": "As", "mean": 3.71, "tensor": [[6.1, 0, 0], [0, 1.58, 0.41], [0, 0.59, 3.45]]}, {"site": "S1", "mean": -2.44, "tensor": [[-4.75, 0, 0], [0, -0.56, -0.13], [0, -0.03, -2.01]]}, {"site": "S2", "mean": -2.69, "tensor": [[-3.56, 0, 0], [0, -2.01, 0.11], [0, -0.37, -2.49]]}, {"site": "S3", "mean": -2.0, "tensor": [[-1.72, 0, 0], [0, -0.89, -0.33], [0, -0.59, -3.39]]}], "infrared_active_frequencies_cm-1": [56, 73, 76, 98, 122, 126, 139, 150, 176, 188, 191, 212, 214, 225, 238, 272, 275, 292, 301, 308, 334, 344], "permittivity_that_each_adds": [0.01, 17.7, 0.08, 0.0, 2.11, 0.22, 7.45, 0.0, 0.93, 0.05, 0.71, 0.63, 0.16, 0.47, 0.14, 0.08, 0.01, 0.36, 0.03, 0.05, 0.12, 0.09], "other_optical_frequencies_cm-1": [16, 87, 147, 210, 250], "highest_polar_longitudinal_frequency_cm-1": 357}, "structure": {"cell": {"a": 3.692, "b": 18.704, "c": 6.313}, "sites": [["In", "4a", 0, 0.164, 0], ["As", "4a", 0, 0.3546, 0.001], ["S", "4a", 0, 0.0803, 0.3419], ["S", "4a", 0, 0.2505, 0.6501], ["S", "4a", 0, 0.4137, 0.3225]], "relaxed_in": "r²SCAN+rVV10", "starting_structure": "a calculated one from the Alexandria database"}, "ground_state": {"method": "r²SCAN+rVV10", "program": "dft", "energy_above_hull_meV_per_atom": 40, "magnetic_order": "none"}, "notes_on_the_results": {"notes": ["Light that passes straight through the layers has indices of 3.030 and 3.423, which differ by 0.394.", "For a field straight across the layers the static permittivity is 8.03. Of the 31.4 that the ions add to the mean permittivity, 17.7 comes from the vibration at 73 cm⁻¹ (kinetic energy 69% As, 16% In and 15% S) and 7.45 from that at 139 cm⁻¹ (72% S and 28% In). The polar vibrations' mean frequency, weighted by what each adds and taken over inverse squares, is 89 cm⁻¹.", "The lowest optical vibration's kinetic energy is 62% As, 25% In and 13% S, and the highest one's 69% S and 25% As.", "The lowest frequency is too near zero to tell whether the crystal would distort, since for such a vibration a real one under 20 cm⁻¹ can't be told from an imaginary one.", "In this method a strain lowers the structure's energy, so it is mechanically unstable, and these values are for it undistorted."]}, "run_times": {"this_property": ["r²SCAN+rVV10 finite-difference Γ-point phonons with their ground state (10 atoms, 60 k-points): 55 s on 16 vCPUs (AMD EPYC).", "r²SCAN DFPT permittivity and Born charges with their ground state (10 atoms, 60 k-points, further k-points of its own for the field's response): 28 s on 16 vCPUs (AMD EPYC).", "Together these used 22 vCPU-minutes."]}}